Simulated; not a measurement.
{"material": "amorphous Sn₅₅Zn₂₁Mg₁₇In₇ oxide", "family": "amorphous oxide semiconductors", "design": {"base": "Sn", "second": "Mg", "second_percent": 17, "third": "Zn", "third_percent": 21, "fourth": "In", "fourth_percent": 7}, "nominal_atomic_percent": {"In": 2.71, "Mg": 6.58, "O": 61.32, "Sn": 21.28, "Zn": 8.12}, "method": "One cell of this glass, which learned potentials quenched from the melt and DFT then relaxed. One cell's values scatter about the glass's. Springs kept the hot anions from pairing. So fast a quench leaves more disorder than a real glass has, and the composition may really crystallise or unmix. VASP then calculated the cells in r²SCAN+rVV10 at one k-point, without spin. A cell counts as relaxed if no force is over 0.15 eV/Å. A learned potential proposes how the ions follow a strain or a field, and directions in which it slides are pinned. That can leave one cell's modulus a fifth too high. The moduli are Voigt's averages, an upper bound. Neighbours are counted within 1.32 times the cation's usual distance to its three nearest anions, and their means are over the cations. The mean bond length averages each kind of bond's median. The formation energy is from the elements' crystals and molecules, whose runs had their own cutoff and k-meshes, with no correction. The electrons' responses are plain r²SCAN's. ε∞ is from our DFT code, by perturbation theory on a 3×3×3 mesh, with the cells as VASP had relaxed them. The ions' part of κ is VASP's, with Born charges from a finite field at one k-point. The spectrum is VASP's, of independent electrons on a 3×3×3 mesh, with the empty bands raised by HSE06's shift. Tauc's line is fitted where α is 30,000 to 200,000 per cm, and no gap is given where it ends well below the cells' lowest transitions. The index is at 633 nm, from our DFT code's ε∞, with that spectrum's dispersion.", "check_against_measurements": {"summary": "Against measurements on dense films and bulk glasses of oxides and oxynitrides, this method's mean error, and its root-mean-square error in a change, were: density 1% low and 5% (45 cases); Young's modulus 18% low and 21% (29 cases); index 1% high and 3% (34 cases); dielectric constant κ 3% low and 37% (76 cases); Tauc gap 13% low and 23% (31 cases, and 1 with no value). Over amorphous materials of all sorts, they were 1% high and 2% for 50 bond lengths, and 1% high and 13% for 53 coordination numbers. No formation energy or thermal conductivity was compared. Those cases had ε∞ from VASP's finite field at one k-point, so the index and κ with our DFT code's ε∞ haven't been compared with measurements.", "properties": {"density": {"bar": "met", "least_change_taken_as_resolved": "12%"}, "Young's modulus": {"bar": "missed, with an error in a change of 21% (23% among films), against a bar of 11% and 64% for predicting no change", "least_change_taken_as_resolved": "26%"}, "refractive index": {"bar": "missed, with an error in a change of 4.1% among films, against a bar of 3.5% and 19% for predicting no change", "least_change_taken_as_resolved": "7%"}, "dielectric constant κ": {"bar": "missed, with an error in a change of 37% (45% among films), against a bar of 15% and 90% for predicting no change", "least_change_taken_as_resolved": "57%"}, "mean bond length": {"bar": "missed, with an error in a change of 2.7% among films, against a bar of 2% and 22% for predicting no change", "least_change_taken_as_resolved": "4%"}, "mean coordination number": {"bar": "missed, with an error in a change of 13% (15% among films), against a bar of 10% and 69% for predicting no change", "least_change_taken_as_resolved": "17%"}}}, "atoms_in_the_cell": {"In": 2, "Mg": 7, "O": 60, "Sn": 21, "Zn": 8}, "density_g_per_cm3": 6.077, "mean_coordination": 5.289, "mean_bond_length_angstrom": 2.056, "formation_energy_ev_per_atom": -1.904, "static_dielectric_constant": 15.617, "refractive_index": 2.087, "electronic_dielectric_constant": 4.152, "hse06_gap_between_levels_at_gamma_ev": 2.561, "failures": ["It gave no elastic constants. They came out unstable, which this method's noise can cause."], "structure_from_the_learned_potential": {"cubic_cell_side_angstrom": 10.626, "positions_angstrom": {"In": [[6.077, 3.873, 0.377], [3.084, 9.781, 8.383]], "Mg": [[2.01, 6.598, 7.941], [5.748, 6.353, 2.697], [8.696, 4.609, 9.235], [5.296, 10.444, 5.244], [6.237, 9.533, 7.779], [6.511, 2.375, 8.081], [0.362, 1.631, 3.164]], "O": [[7.697, 5.777, 3.147], [9.708, 1.328, 9.586], [6.65, 0.603, 3.903], [10.171, 4.719, 4.559], [4.532, 9.296, 6.833], [1.878, 2.766, 4.029], [2.827, 7.993, 4.455], [7.634, 3.116, 9.922], [0.203, 6.919, 8.628], [5.292, 5.81, 9.928], [9.461, 7.845, 5.992], [9.296, 9.062, 8.813], [8.528, 8.731, 3.19], [7.55, 3.606, 4.885], [0.312, 7.501, 3.449], [5.941, 4.119, 7.181], [9.302, 2.026, 4.089], [1.35, 6.128, 6.186], [5.067, 9.938, 1.879], [4.038, 0.444, 9.755], [5.087, 4.573, 2.01], [2.64, 3.814, 1.07], [8.387, 2.163, 7.201], [2.529, 1.189, 1.628], [4.773, 2.91, 4.133], [1.596, 9.017, 6.698], [2.7, 5.141, 9.163], [0.356, 3.483, 6.758], [3.472, 0.199, 4.527], [8.378, 6.428, 9.913], [0.082, 0.756, 7.171], [1.942, 9.028, 1.882], [9.717, 5.315, 1.65], [10.353, 2.934, 1.675], [7.516, 0.204, 1.002], [1.668, 2.128, 9.843], [5.981, 8.611, 4.688], [3.163, 3.88, 6.382], [8.596, 5.301, 7.462], [2.59, 7.893, 9.435], [10.191, 0.475, 1.638], [5.232, 1.93, 1.009], [6.847, 7.539, 1.298], [4.722, 3.168, 9.337], [1.541, 6.294, 0.836], [10.51, 4.041, 9.548], [3.958, 6.588, 7.276], [5.819, 1.411, 6.357], [6.89, 0.462, 8.869], [7.603, 2.986, 1.961], [3.98, 7.029, 1.743], [0.697, 10.465, 4.149], [7.868, 10.236, 6.339], [2.292, 5.303, 3.566], [2.809, 1.06, 7.12], [7.015, 7.73, 7.889], [1.287, 10.084, 9.546], [10.01, 8.267, 0.957], [5.473, 8.911, 9.692], [5.033, 5.981, 4.525]], "Sn": [[6.634, 7.336, 9.9], [5.789, 0.042, 0.028], [2.173, 7.146, 2.679], [0.408, 8.385, 9.917], [8.731, 7.049, 1.954], [1.427, 4.337, 5.282], [3.437, 3.784, 2.964], [4.494, 7.56, 5.619], [0.747, 7.793, 5.356], [8.869, 0.258, 8.036], [7.745, 1.556, 5.335], [0.664, 4.436, 0.694], [0.437, 2.408, 8.365], [8.963, 7.188, 7.852], [8.845, 4.027, 3.232], [3.413, 6.433, 10.556], [3.459, 2.184, 10.608], [4.243, 4.676, 7.934], [8.791, 1.762, 0.75], [3.262, 10.266, 2.646], [1.626, 0.231, 5.808]], "Zn": [[5.919, 4.5, 5.273], [10.399, 9.418, 2.626], [9.136, 4.092, 6.17], [6.035, 2.093, 2.846], [4.078, 2.2, 5.952], [7.929, 8.626, 5.077], [6.928, 9.696, 2.634], [0.998, 0.605, 0.392]]}}, "structure_relaxed_by_dft": {"cubic_cell_side_angstrom": 10.614, "positions_angstrom": {"In": [[6.117, 3.888, 0.404], [3.109, 9.777, 8.357]], "Mg": [[1.982, 6.551, 7.919], [5.699, 6.347, 2.676], [8.668, 4.624, 9.301], [5.31, 10.422, 5.227], [6.257, 9.497, 7.778], [6.5, 2.372, 8.08], [0.355, 1.595, 3.159]], "O": [[7.61, 5.692, 2.978], [9.705, 1.326, 9.578], [6.678, 0.55, 3.888], [10.105, 4.723, 4.626], [4.563, 9.276, 6.82], [1.839, 2.753, 4.06], [2.867, 8.02, 4.399], [7.628, 3.079, 9.906], [0.173, 6.862, 8.674], [5.269, 5.812, 9.893], [9.504, 7.883, 5.914], [9.374, 9.063, 8.754], [8.523, 8.627, 3.13], [7.541, 3.605, 4.882], [0.345, 7.513, 3.427], [5.939, 4.108, 7.145], [9.306, 2.006, 4.102], [1.346, 6.189, 6.141], [5.024, 9.964, 1.877], [4.03, 0.465, 9.734], [5.031, 4.577, 1.978], [2.625, 3.82, 1.075], [8.375, 2.184, 7.19], [2.537, 1.219, 1.653], [4.77, 2.886, 4.105], [1.618, 9.068, 6.691], [2.688, 5.107, 9.131], [0.349, 3.585, 6.83], [3.478, 0.222, 4.538], [8.192, 6.205, 10.351], [0.086, 0.813, 7.145], [1.939, 9.023, 1.82], [9.857, 5.325, 1.832], [10.331, 2.899, 1.678], [7.507, 0.169, 0.985], [1.67, 2.142, 9.844], [5.995, 8.583, 4.685], [3.152, 3.894, 6.345], [8.563, 5.367, 7.549], [2.584, 7.869, 9.387], [10.183, 0.441, 1.642], [5.244, 1.939, 0.991], [6.74, 7.694, 1.349], [4.73, 3.178, 9.319], [1.534, 6.297, 0.792], [10.471, 4.047, 9.587], [3.955, 6.577, 7.258], [5.83, 1.405, 6.332], [6.9, 0.446, 8.852], [7.606, 2.949, 1.973], [3.966, 7.03, 1.714], [0.731, 10.405, 4.148], [7.881, 10.208, 6.331], [2.269, 5.291, 3.549], [2.832, 1.096, 7.127], [7.103, 7.719, 8.009], [1.315, 10.093, 9.523], [9.968, 8.227, 0.895], [5.436, 8.908, 9.656], [5.013, 5.965, 4.503]], "Sn": [[6.595, 7.333, 9.955], [5.77, 0.041, 0.027], [2.163, 7.132, 2.634], [0.476, 8.377, 9.913], [8.652, 6.961, 1.791], [1.389, 4.36, 5.286], [3.412, 3.762, 2.966], [4.491, 7.544, 5.598], [0.821, 7.881, 5.294], [8.872, 0.274, 8.023], [7.736, 1.552, 5.322], [0.665, 4.419, 0.731], [0.429, 2.439, 8.385], [9.042, 7.255, 7.741], [8.839, 4.018, 3.246], [3.4, 6.406, 10.519], [3.47, 2.205, 10.59], [4.243, 4.663, 7.908], [8.779, 1.729, 0.76], [3.225, 10.251, 2.663], [1.628, 0.305, 5.807]], "Zn": [[5.877, 4.457, 5.226], [10.333, 9.351, 2.581], [9.066, 4.109, 6.244], [6.027, 2.019, 2.831], [4.085, 2.2, 5.932], [7.957, 8.651, 4.997], [6.888, 9.578, 2.584], [1.016, 0.6, 0.405]]}}, "run_times": ["r²SCAN response to a field in our DFT code, 4 runs (98 to 101 atoms): 25 to 34 s each on one H100."]}